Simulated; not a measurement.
{"material": "amorphous SiO₂/largely crystalline HfO₂ with an oxide layer of 75% Nb and 25% Lu", "family": "dipole layers between amorphous silica and largely crystalline hafnia", "design": {"dopant": "Lu", "codopant": "Nb", "share": 75}, "added_cations_1e14_per_cm2": {"Lu": 1.81, "Nb": 5.44}, "method": "Learned potentials made this structure. NEP89 quenched the two films, and PET-MAD relaxed them, and then, with every mass set to 25 u, melted the middle of the stack at 5000 K, held it at 3200 K for 4.5 ps, cooled it to 1400 K in 9 ps and then to 100 K, and relaxed it. r²SCAN at 500 eV (PAW, Γ point, dipole correction) then relaxed it for up to 12 steps, towards 0.12 eV/Å. Atoms tagged 0 stayed where the potentials put them, and those tagged 2 moved as one body. The undoped stacks' and crystalline oxides' values were calculated beforehand in the DFT code, with the same PAW files. A threshold shift is the vacuum step of a blank, which is the same stack with a layer of HfO₂, less this stack's.", "check_against_measurements": "This method missed its check: for six elements, differences between mean shifts were 0.32 V off, where 0.25 was allowed and predicting no change gives 0.44. That supports a large change's direction, and not its size. The other quantities are unchecked. No measured shift was compared for Lu. No measured shift was compared for Nb.", "limits": "There is no silicon channel, gate metal or fixed charge, and the layer was put at the interface by hand. The potentials have no explicit long-range electrostatics. PET-MAD's energies favour large dipoles more than r²SCAN's do, so it probably exaggerates differences between layers. The slab's free faces can set its gap. The melt's height is fixed by an assumed volume for each oxide, which the added thickness mostly repeats.", "note": "This is one small glass. Its step scatters from glass to glass by 0.6 to 1.2 V, depending on the layer, so only the mean of many is a prediction. A state's shares are as the DFT code divides it among the atoms, and another division would give other shares.", "zero_of_the_shifts": "The blank only adds HfO₂ to HfO₂, which should shift nothing, yet its vacuum step lies 0.26 ± 0.05 V from that of the stack with no layer, for an unknown cause. So the zero of these shifts is unsure by about that much, and those from the blank were mostly more negative than the measured ones. This layer's mean shift is negative from the blank and positive from the stack with no layer, so the calculation doesn't show which way it moves a threshold.", "threshold_shift_of_all_cells_V": {"mean": -0.07, "standard_error": 0.066, "cells": 128, "mean_from_the_stack_with_no_layer": 0.194}, "r2SCAN": {"vacuum_step_hafnia_less_silica_eV": -1.596, "slab_gap_eV": 3.296, "highest_filled_state_shares": {"O": 0.95, "Si": 0.0, "Hf": 0.03, "Nb": 0.01, "Lu": 0.01}, "lowest_empty_state_shares": {"O": 0.31, "Si": 0.0, "Hf": 0.03, "Nb": 0.65, "Lu": 0.0}, "threshold_shift_V": -0.021, "largest_force_left_eV_per_angstrom": 0.078, "dopants": {"Lu": {"effective_coordination_number": 4.38, "oxygen_bond_angstrom": 2.206, "share_of_its_oxygens_on_Si": 0.33, "share_of_its_oxygens_on_Hf": 0.33}, "Nb": {"effective_coordination_number": 5.23, "oxygen_bond_angstrom": 1.953, "share_of_its_oxygens_on_Si": 0.35, "share_of_its_oxygens_on_Hf": 0.38}}, "Si_O_Si_bridges": 42, "oxygens_on_one_Si": 12, "O_O_bonds": 0}, "structure_from_the_learned_potentials": {"cell_angstrom": [10.5, 10.5, 29.0], "elements": "O O O O Si O Si O O O O O Si O O Si Si Si O Si Si O O O Si O Si O O Si O O O Si O O O O O Si Si O O Si O O O O O Si Si O O O O O O Si Si O Si O O O Si Si O O Si O O Si O O Hf Hf O O O O O O O O O Hf Hf O Hf O Hf Hf Hf Hf O O Hf O Hf O O O O O O O O Hf Hf O Hf Hf Hf O O O Hf O O O O O O Hf O Hf O O O O O O Hf Hf O O O Hf O O O O Hf Hf Nb O Nb O O O O O O Nb O O O O O Lu Nb Nb O O O O O O Lu Nb", "tags": "10110000110111101011100100001110110111110001000101110100000011100101001011211212112221121211122221221211121222221122222121121111121221211112221211111111111111111111111111", "positions_angstrom": [[2.258, 7.176, 10.132], [8.443, 6.073, 7.572], [8.576, 7.421, 12.427], [2.74, 9.484, 11.472], [9.724, 2.888, 8.054], [2.887, 0.908, 7.758], [4.263, 3.494, 6.726], [10.034, 6.24, 5.562], [0.907, 9.418, 9.704], [0.404, 1.995, 11.316], [4.219, 4.968, 6.059], [9.482, 6.363, 10.207], [3.574, 1.773, 8.94], [4.588, 8.157, 10.229], [3.838, 5.247, 12.924], [7.697, 0.242, 5.583], [1.877, 2.557, 11.518], [8.454, 5.959, 5.939], [6.693, 2.007, 10.414], [5.007, 5.358, 11.809], [4.326, 9.079, 11.596], [3.634, 6.554, 7.921], [2.22, 6.694, 5.756], [8.779, 0.554, 11.814], [1.938, 1.7, 6.672], [7.77, 4.581, 5.349], [6.352, 8.117, 5.843], [4.83, 7.526, 5.698], [1.902, 4.146, 11.726], [5.987, 0.57, 10.245], [6.544, 0.78, 14.147], [3.028, 2.708, 5.97], [8.921, 8.764, 8.716], [8.84, 5.416, 9.039], [8.655, 2.882, 6.866], [9.249, 1.937, 9.333], [5.308, 10.37, 11.552], [7.552, 4.572, 9.655], [2.795, 2.033, 10.313], [9.347, 1.809, 10.987], [7.491, 9.409, 8.226], [9.236, 10.458, 5.14], [0.541, 7.594, 7.657], [1.638, 8.525, 10.809], [6.641, 9.567, 5.111], [3.904, 3.24, 8.318], [10.012, 4.357, 8.688], [6.908, 9.932, 9.612], [6.643, 8.289, 7.426], [3.759, 6.881, 9.548], [9.879, 6.854, 11.727], [3.103, 8.69, 16.662], [7.672, 0.173, 7.217], [0.472, 8.056, 11.789], [0.144, 10.117, 7.424], [0.609, 8.67, 5.256], [5.844, 3.1, 6.555], [0.024, 8.908, 8.505], [0.727, 7.261, 6.057], [7.322, 1.73, 5.031], [7.175, 3.495, 10.844], [5.951, 4.042, 11.733], [4.398, 5.604, 10.316], [1.306, 0.767, 5.499], [0.179, 10.134, 5.794], [5.252, 0.46, 15.021], [0.671, 2.4, 7.472], [0.139, 5.754, 12.684], [3.73, 6.478, 6.323], [7.495, 7.1, 5.297], [4.834, 0.839, 9.179], [7.357, 3.101, 5.937], [5.362, 5.349, 20.017], [10.432, 1.376, 14.28], [7.41, 7.112, 23.541], [0.933, 3.701, 19.844], [10.464, 7.41, 18.355], [8.557, 1.863, 23.969], [5.08, 3.416, 18.256], [8.884, 3.614, 22.156], [0.051, 1.866, 20.368], [10.125, 8.956, 20.347], [3.307, 5.359, 23.966], [0.91, 3.61, 21.963], [0.87, 8.862, 23.921], [0.816, 0.035, 19.784], [1.388, 3.962, 16.698], [8.559, 8.861, 23.969], [6.412, 3.42, 19.712], [6.158, 3.615, 21.956], [3.812, 1.73, 17.728], [8.886, 1.943, 17.841], [1.312, 6.885, 19.816], [7.41, 3.613, 23.542], [3.313, 8.866, 23.965], [6.117, 8.864, 23.91], [4.749, 8.865, 22.436], [8.111, 3.919, 18.597], [10.001, 8.863, 22.447], [3.312, 1.863, 23.965], [7.8, 8.609, 14.576], [3.629, 3.613, 22.148], [8.266, 7.195, 17.036], [3.734, 0.239, 14.365], [3.185, 7.005, 18.754], [3.633, 7.113, 22.156], [2.118, 8.832, 19.864], [4.749, 1.865, 22.435], [7.412, 0.111, 23.542], [0.868, 1.864, 23.924], [10.0, 1.864, 22.448], [2.162, 3.611, 23.546], [6.13, 0.123, 19.855], [5.071, 1.869, 20.347], [8.882, 7.116, 22.151], [6.112, 5.364, 23.913], [2.162, 7.113, 23.546], [6.159, 7.111, 21.954], [0.911, 7.116, 21.962], [2.429, 5.155, 20.308], [3.632, 0.115, 22.149], [3.122, 4.882, 16.749], [7.404, 1.579, 19.275], [2.167, 0.112, 23.547], [5.582, 7.83, 17.953], [6.26, 7.267, 19.812], [8.545, 2.209, 15.961], [2.455, 0.294, 18.506], [0.975, 5.211, 18.281], [0.865, 5.367, 23.914], [5.28, 9.375, 15.543], [8.555, 5.365, 23.965], [4.746, 5.362, 22.438], [3.667, 4.973, 18.646], [6.116, 1.866, 23.909], [4.835, 8.872, 20.281], [10.203, 5.329, 20.298], [9.337, 5.628, 18.093], [6.024, 6.531, 12.28], [8.885, 0.113, 22.156], [0.911, 0.112, 21.966], [6.16, 0.112, 21.956], [8.919, 8.727, 18.591], [9.996, 5.366, 22.441], [6.793, 8.258, 16.357], [4.862, 10.495, 18.296], [3.253, 8.688, 14.72], [2.225, 1.989, 16.149], [1.603, 9.657, 14.534], [1.292, 4.12, 14.557], [7.653, 9.734, 17.225], [2.383, 1.915, 12.937], [9.94, 4.772, 16.282], [7.244, 6.785, 13.707], [9.879, 0.084, 18.327], [2.577, 3.144, 18.678], [8.577, 3.171, 11.642], [2.357, 7.036, 14.236], [0.132, 2.847, 18.011], [9.332, 3.648, 14.622], [3.557, 8.944, 18.52], [1.763, 1.09, 14.492], [4.364, 8.437, 13.092], [6.09, 6.813, 15.227], [4.987, 1.562, 16.163], [7.411, 9.069, 19.916], [8.01, 5.177, 14.051], [8.031, 6.651, 19.384], [8.44, 0.095, 13.832], [1.933, 5.324, 13.291]]}, "structure_after_r2SCAN": {"cell_angstrom": [10.5, 10.5, 29.0], "elements": "O O O O Si O Si O O O O O Si O O Si Si Si O Si Si O O O Si O Si O O Si O O O Si O O O O O Si Si O O Si O O O O O Si Si O O O O O O Si Si O Si O O O Si Si O O Si O O Si O O Hf Hf O O O O O O O O O Hf Hf O Hf O Hf Hf Hf Hf O O Hf O Hf O O O O O O O O Hf Hf O Hf Hf Hf O O O Hf O O O O O O Hf O Hf O O O O O O Hf Hf O O O Hf O O O O Hf Hf Nb O Nb O O O O O O Nb O O O O O Lu Nb Nb O O O O O O Lu Nb", "tags": "10110000110111101011100100001110110111110001000101110100000011100101001011211212112221121211122221221211121222221122222121121111121221211112221211111111111111111111111111", "positions_angstrom": [[2.296, 7.074, 10.176], [8.443, 6.073, 7.572], [8.591, 7.471, 12.345], [2.745, 9.377, 11.512], [9.724, 2.888, 8.054], [2.887, 0.908, 7.758], [4.263, 3.494, 6.726], [10.034, 6.24, 5.562], [0.949, 9.345, 9.703], [0.483, 2.044, 11.194], [4.219, 4.968, 6.059], [9.469, 6.397, 10.139], [3.655, 1.748, 8.884], [4.59, 8.139, 10.132], [3.869, 5.186, 12.792], [7.697, 0.242, 5.583], [1.966, 2.593, 11.374], [8.454, 5.959, 5.939], [6.778, 1.954, 10.405], [5.043, 5.271, 11.69], [4.355, 9.041, 11.501], [3.634, 6.554, 7.921], [2.22, 6.694, 5.756], [8.898, 0.536, 11.778], [1.938, 1.7, 6.672], [7.77, 4.581, 5.349], [6.352, 8.117, 5.843], [4.83, 7.526, 5.698], [1.961, 4.198, 11.431], [6.01, 0.565, 10.178], [6.498, 0.756, 13.797], [3.028, 2.708, 5.97], [8.925, 8.769, 8.704], [8.838, 5.41, 9.02], [8.655, 2.882, 6.866], [9.247, 1.933, 9.314], [5.208, 10.407, 11.418], [7.58, 4.542, 9.667], [2.914, 1.926, 10.276], [9.422, 1.792, 10.949], [7.491, 9.409, 8.226], [9.236, 10.458, 5.14], [0.541, 7.594, 7.657], [1.654, 8.433, 10.81], [6.641, 9.567, 5.111], [3.904, 3.24, 8.318], [10.012, 4.357, 8.688], [6.929, 9.883, 9.634], [6.643, 8.289, 7.426], [3.779, 6.832, 9.522], [9.862, 6.804, 11.671], [3.117, 8.557, 16.352], [7.672, 0.173, 7.217], [0.497, 7.957, 11.785], [0.144, 10.117, 7.424], [0.609, 8.67, 5.256], [5.844, 3.1, 6.555], [0.024, 8.908, 8.505], [0.727, 7.261, 6.057], [7.322, 1.73, 5.031], [7.218, 3.445, 10.835], [5.96, 3.941, 11.7], [4.451, 5.531, 10.201], [1.306, 0.767, 5.499], [0.179, 10.134, 5.794], [5.239, 0.436, 14.701], [0.671, 2.4, 7.472], [0.036, 5.6, 12.548], [3.73, 6.478, 6.323], [7.495, 7.1, 5.297], [4.98, 0.882, 9.002], [7.357, 3.101, 5.937], [5.362, 5.201, 19.701], [10.549, 1.492, 13.986], [7.461, 6.966, 23.146], [0.941, 3.564, 19.464], [10.479, 7.271, 17.998], [8.609, 1.717, 23.573], [5.136, 3.329, 17.902], [8.935, 3.468, 21.76], [0.075, 1.72, 19.978], [10.176, 8.831, 19.961], [3.359, 5.213, 23.571], [0.961, 3.464, 21.568], [0.922, 8.716, 23.526], [0.868, -0.087, 19.397], [1.416, 3.846, 16.345], [8.61, 8.715, 23.574], [6.475, 3.287, 19.334], [6.21, 3.469, 21.561], [3.893, 1.631, 17.464], [8.913, 1.803, 17.429], [1.338, 6.75, 19.44], [7.461, 3.467, 23.147], [3.365, 8.72, 23.57], [6.169, 8.718, 23.515], [4.801, 8.719, 22.04], [8.144, 3.748, 18.157], [10.053, 8.717, 22.051], [3.364, 1.717, 23.57], [7.76, 8.662, 14.412], [3.68, 3.467, 21.753], [8.29, 7.222, 16.731], [3.741, 0.17, 14.031], [3.207, 6.871, 18.404], [3.685, 6.967, 21.76], [2.15, 8.696, 19.518], [4.8, 1.719, 22.04], [7.464, -0.034, 23.147], [0.92, 1.718, 23.528], [10.052, 1.718, 22.052], [2.214, 3.465, 23.15], [6.242, -0.037, 19.429], [5.123, 1.706, 19.916], [8.933, 6.97, 21.755], [6.164, 5.218, 23.518], [2.214, 6.967, 23.151], [6.211, 6.965, 21.559], [0.963, 6.97, 21.567], [2.423, 5.031, 19.943], [3.684, -0.03, 21.754], [3.141, 4.768, 16.421], [7.493, 1.461, 18.94], [2.219, -0.034, 23.152], [5.557, 7.728, 17.653], [6.285, 7.097, 19.454], [8.585, 1.948, 15.497], [2.521, 0.17, 18.188], [0.967, 5.075, 17.913], [0.916, 5.221, 23.519], [5.276, 9.392, 15.312], [8.607, 5.22, 23.57], [4.798, 5.216, 22.042], [3.695, 4.849, 18.31], [6.168, 1.72, 23.514], [4.87, 8.748, 19.913], [10.213, 5.185, 19.917], [9.344, 5.517, 17.705], [6.071, 6.466, 12.049], [8.937, -0.033, 21.761], [0.963, -0.034, 21.571], [6.212, -0.034, 21.561], [8.962, 8.632, 18.259], [10.048, 5.22, 22.046], [6.769, 8.285, 16.087], [4.913, 10.363, 17.932], [3.239, 8.672, 14.452], [2.293, 1.904, 15.895], [1.584, 9.657, 14.328], [1.358, 4.072, 14.257], [7.571, 9.754, 17.093], [2.519, 2.027, 12.792], [9.928, 4.641, 15.909], [7.216, 6.776, 13.504], [9.953, -0.052, 17.921], [2.61, 3.024, 18.358], [8.625, 3.137, 11.663], [2.323, 7.047, 13.879], [0.148, 2.697, 17.616], [9.381, 3.628, 14.167], [3.605, 8.817, 18.209], [1.823, 1.072, 14.243], [4.53, 8.352, 12.958], [6.067, 6.811, 15.023], [4.988, 1.532, 15.844], [7.463, 8.856, 19.62], [7.949, 5.158, 13.81], [7.997, 6.391, 19.007], [8.466, 0.205, 13.828], [1.954, 5.315, 13.036]]}, "run_times": ["melt and quench of 2 cells with the learned potential PET-MAD, 64 runs (170 atoms): 2,197 to 5,024 s each on 4 vCPUs (AMD EPYC, Intel Xeon).", "r²SCAN relaxation, 128 runs (170 atoms): 110 to 1,292 s each on 16 vCPUs (AMD EPYC, Intel Xeon).", "HSE06 single point, 4 runs (170 atoms): 473 to 808 s each on 16 vCPUs (AMD EPYC, Intel Xeon)."]}